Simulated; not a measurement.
{"formula": "Ni2HfGa", "space_group": "Fm-3m", "property": "relaxed structure and ground state", "method": {"name": "OFR2", "program": "VASP 6.6.1", "in_general": "The crystal is relaxed with density functional theory in VASP, a plane-wave PAW code, using OFR2, a meta-GGA functional that takes the density's Laplacian in place of the orbitals' kinetic energy, with spin. DFT starts from a learned potential's guess (PET-MAD or PET-OMat) where that lies near the starting structure, and from the starting structure too where the guess goes far. A few collinear magnetic orders are tried wherever a moment survives, and the relaxation keeps the starting symmetry unless such an order lowers it. All this is at 0 K, for perfectly ordered crystals, without zero-point energy, spin–orbit coupling, a Hubbard U or long-range dispersion forces. VASP gives the energies, forces and stresses, and our own optimiser moves the atoms and the cell, with the stress corrected for the finite cutoff. In our tests 14 of 17 magnets with up to four atoms gave a result, for 4 to 38 core-hours each, and most larger ones hadn't after three hours on 16 CPUs. Its stress missed its energy's slope by enough to move the volumes of elemental H, Mn and Fe by 4 to 5%, and its forces on Zr were noisy by up to 0.08 eV/Å. Two elements that it doesn't take here converged in it to energies that seem too low by over 0.1 eV per atom, and a compound could do the same.", "caveats": ["In our tests this functional took one or more elements, which it isn't run on, to energies that seem too low by over 0.1 eV per atom. A compound could do the same."]}, "values": {"volume_Å3_per_atom": 13.51, "density_g_per_cm3": 11.24, "formation_energy_eV_per_atom": -0.55, "band_gap_eV": 0.0, "magnetic_order": "none"}, "structure": {"cell": {"a": 6.001}, "sites": [["Ni", "8c", 0.25, 0.25, 0.25], ["Hf", "4a", 0, 0, 0], ["Ga", "4b", 0.5, 0.5, 0.5]], "relaxed_in": "OFR2", "starting_structure": "a measured one from the Crystallography Open Database", "before_relaxation": {"space_group": "Fm-3m", "cell": {"a": 6.045}, "sites": [["Ni", "8c", 0.25, 0.25, 0.25], ["Hf", "4a", 0, 0, 0], ["Ga", "4b", 0.5, 0.5, 0.5]]}}, "measured": ["Measured at an unlisted temperature: a = 6.045 Å (Materials Letters 1, 90, 1983; COD 1523077). The relaxed volume is 2.2% smaller."], "notes_on_the_results": {"notes": ["Relaxed Ni₂HfGa: space group Fm-3m, 4 atoms in the primitive cell, 13.51 Å³ per atom, 11.24 g/cm³", "Neighbours: Ni has 4 Hf at 2.60 Å, 4 Ga at 2.60 Å and 6 Ni at 3.00 Å. Hf has 8 Ni at 2.60 Å and 6 Ga at 3.00 Å. Ga has 8 Ni at 2.60 Å and 6 Hf at 3.00 Å.", "Formation energy: −0.550 eV per atom, from ferromagnetic fcc Ni (space group Fm-3m), hcp Hf (space group P6_3/mmc) and α-Ga (space group Cmce).", "Magnetism: no moments. No lower state came from starting with parallel or opposed spins.", "Band gap (OFR2): none, so it is a metal. The density of states at the Fermi level, averaged over about 0.1 eV, is 0.70 per eV per atom."]}, "run_times": {"this_calculation": ["VASP, OFR2 single point, 11 runs (light settings): from 49 s (4 atoms, 432 k-points) to 6.3 min (8 atoms, 216 k-points, spin-polarised) on 4 vCPUs, summing to 28 min.", "The learned potential PET-OMat, finite-difference Hessian to precondition DFT's relaxation, 2 runs (4 atoms): 9 to 17 s each on 4 vCPUs (AMD EPYC).", "VASP, OFR2 relaxation (4 atoms, 7×7×7 k-mesh, 3 steps): 2.4 min on 4 vCPUs (AMD EPYC).", "VASP, OFR2 relaxation (4 atoms, 2,000 k-points, 3 steps): 2.8 min on 16 vCPUs (AMD EPYC).", "VASP, OFR2 single point with band energies (4 atoms, 9×9×9 k-mesh, bands at 83 k-points): 2.9 min on 4 vCPUs (AMD EPYC).", "Together these used 3.0 vCPU-hours."]}}